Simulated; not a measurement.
{"formula": "LiPaN2", "space_group": "I4_1/amd", "property": "Bader charges", "method": {"name": "r²SCAN, with Bader's analysis of the density", "program": "our DFT code", "known_error": "In our tests on over 100 crystals, our DFT code's and VASP's mean charges of an element differed by 0.01 e in the median, and by about 0.3 e at most, in perchlorates, where our DFT code's match a calculation with all the electrons."}, "notes": ["A Bader charge is not an oxidation state: in a salt it's usually smaller, and in an alloy it also counts how the atoms share the space.", "Our own script averages the atoms' charges, and gives any maximum of the density on a bond between two like atoms of a non-metal or metalloid to those atoms.", "The values leave out spin–orbit coupling.", "The remaining notes are on the crystal's structure and ground state.", "Few compounds of Pa have been made, so a missing competing phase is likelier than usual.", "The gap in r²SCAN is typically 20 to 30% too narrow, by our tests.", "With spin–orbit coupling a gap in r²SCAN is usually too narrow, so it needn't be nearer the real one than the gap without."], "values": {"mean_charges_e": {"Li": 0.88, "Pa": 2.56, "N": -1.72}, "mean_basin_volumes_Å3": {"Li": 3.6, "Pa": 17.0, "N": 17.6}}, "structure": {"origin_choice": 2, "cell": {"a": 4.413, "c": 11.441}, "sites": [["Li", "4a", 0, 0.75, 0.125], ["Pa", "4b", 0, 0.25, 0.375], ["N", "8e", 0, 0.25, 0.1682]], "relaxed_in": "r²SCAN", "starting_structure": "a calculated one from the Alexandria database"}, "ground_state": {"method": "r²SCAN", "program": "our DFT code", "energy_above_hull_meV_per_atom": 0, "magnetic_order": "none"}, "run_times": {"this_property": ["Our DFT code, r²SCAN single point with Bader charges (8 atoms, 400 k-points): 18 s on 4 vCPUs (Intel Xeon)."]}}